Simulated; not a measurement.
{"formula": "Pd8Sb2P", "space_group": "C2/m", "property": "orbital make-up of the electronic states", "method": {"name": "r²SCAN, with Löwdin's projections of the states", "program": "our DFT code", "known_error": "In our tests on 61 crystals, our DFT code and VASP agreed within 0.05 eV on a centre and 1 point on a share nine times in ten, but another choice of orbitals often changes a share by 10 to 60% of itself, and typically moves a centre by 0.1 eV, or by 0.3 for an early metal's d and 0.7 for a metal's p."}, "notes": ["Our DFT code projects the states on free atoms' orbitals, made orthogonal by Löwdin's method, and our own script averages over energy, so counts and shares are approximate.", "A shell's centre is the mean energy of the middle 80% of its filled states, over all its element's atoms, and its marks are the means around their 10% and 90% points. Its count includes its share of the bonds, so a formally empty shell has one too.", "Energies are from the Fermi level, and states are counted down to −12 eV, or −17 for Sb 5s, Sb 5p and P 3p. A shell may have gaps between its marks, so its centre is a mean and needn't be a level. Weight in a distant band can pull a mark far out, and the centre too.", "Densities of states are of both spins, and are converged to about 5%, except beside narrow peaks and in dips. Those at the Fermi level are averaged over about 0.1 eV, so beside a steep edge they take in its tail.", "The rest of the states lies in shells that aren't named, such as most elements' outer s, or in no orbital, as between the atoms. Most metals' empty p shells aren't projected on, so their neighbours' counts and shares take in part of that weight.", "These states are calculated without spin–orbit coupling, which would split Sb 5p."], "values": {"filled_shells": {"Pd 4d": {"electrons_per_atom": 9.3, "centre_eV": -3.19, "lower_mark_eV": -5.4, "upper_mark_eV": -1.5}, "Sb 5s": {"electrons_per_atom": 1.5, "centre_eV": -10.47, "lower_mark_eV": -11.5, "upper_mark_eV": -3.3}, "Sb 5p": {"electrons_per_atom": 3.3, "centre_eV": -4.61, "lower_mark_eV": -6.6, "upper_mark_eV": -0.9}, "P 3p": {"electrons_per_atom": 3.5, "centre_eV": -5.35, "lower_mark_eV": -6.8, "upper_mark_eV": -1.1}}, "states_at_the_fermi_level_per_eV_per_atom": 0.38, "mean_states_per_eV_per_atom_in_ranges_from_the_fermi_level": {"−1.5 to 0 eV": 0.59, "−0.3 to 0 eV": 0.37, "0 to 0.3 eV": 0.34, "0 to 1.5 eV": 0.37}, "shares_at_the_fermi_level_percent": {"Pd 4d": 53, "Sb 5p": 21, "P 3p": 10, "Sb 5s": 3, "the rest": 13}, "states_at_the_fermi_level_per_eV_per_atom_of_its_element": {"Pd 4d": 0.28, "Sb 5s": 0.072, "Sb 5p": 0.43, "P 3p": 0.41}}, "structure": {"cell": {"a": 14.677, "b": 4.411, "c": 5.85, "beta": 110.58}, "sites": [["Pd", "4i", 0.1035, 0, 0.4027], ["Pd", "4i", 0.1462, 0, 0.9278], ["Pd", "4i", 0.3024, 0, 0.7469], ["Pd", "4i", 0.4861, 0, 0.2191], ["Sb", "4i", 0.3226, 0, 0.3146], ["P", "2a", 0, 0, 0]], "relaxed_in": "r²SCAN", "starting_structure": "a calculated one from the Alexandria database"}, "ground_state": {"method": "r²SCAN", "program": "our DFT code", "energy_above_hull_meV_per_atom": 36, "magnetic_order": "none"}, "notes_on_the_results": {"notes": ["Within 1.5 eV of the Fermi level the density of states, per eV and atom and averaged over about 0.1 eV, is highest (1.52) at the lower end of that range. Within 1.5 eV of the Fermi level it is lowest (0.29) at −0.35 eV."]}, "run_times": {"this_property": ["Our DFT code, r²SCAN single point with density of states (11 atoms, 567 k-points, 3,072-point k-mesh for the density of states): 87 s on 16 vCPUs (AMD EPYC)."]}}